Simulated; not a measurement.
{"formula": "RbK2Bi", "space_group": "P-6m2", "property": "electric field gradients and quadrupole couplings", "method": {"name": "r²SCAN+rVV10", "program": "dft", "known_error": "In our tests on 74 crystals, 83 quadrupole couplings of various elements lay typically 10% from the measured ones, and within 25% four times in five, though small ones can be far off."}, "notes": ["The gradients are for atoms at rest. Vzz is the tensor's principal value of largest size. A coupling is the size of eQVzz/h, for the isotope's tabulated quadrupole moment Q (Stone, IAEA, INDC(NDS)-0833, 2021, and for Bi arXiv:2503.19488). A site's number counts its element's sites in the structure's order. The gradients are calculated with harder PAW data than usual, which can change the gradients at elements other than Bi by about a tenth.", "Spin–orbit coupling is left out, which can move the gradients at and beside Bi. In our tests it moved some heavy elements' by next to nothing, and Bi's in Bi₂Se₃ by over half.", "The remaining notes are on the crystal's structure and ground state.", "Without spin–orbit coupling, the gap in r²SCAN+rVV10 of a compound of Pb, Bi or Po can be far wider than the real one, as it is in PbTe and Bi₂Te₃.", "With spin–orbit coupling a gap in r²SCAN+rVV10 is usually too narrow, so it needn't be nearer the real one than the gap without."], "values": {"sites": {"Rb": {"Vzz_1e21_V_per_m2": -2.03, "asymmetry": 0.0, "isotope": "87Rb", "quadrupole_coupling_size_MHz": 6.54, "highest_NQR_line_MHz": 3.27}, "K1": {"Vzz_1e21_V_per_m2": 3.46, "asymmetry": 0.0, "isotope": "39K", "quadrupole_coupling_size_MHz": 5.04, "highest_NQR_line_MHz": 2.52}, "K2": {"Vzz_1e21_V_per_m2": 3.53, "asymmetry": 0.0, "isotope": "39K", "quadrupole_coupling_size_MHz": 5.15, "highest_NQR_line_MHz": 2.57}, "K3": {"Vzz_1e21_V_per_m2": -1.06, "asymmetry": 0.0, "isotope": "39K", "quadrupole_coupling_size_MHz": 1.54, "highest_NQR_line_MHz": 0.772}, "Bi1": {"Vzz_1e21_V_per_m2": -0.105, "asymmetry": 0.0, "Vzz_axis": "along c (towards a neighbouring Rb)", "isotope": "209Bi", "quadrupole_coupling_size_MHz": 1.08, "highest_NQR_line_MHz": 0.179}, "Bi2": {"Vzz_1e21_V_per_m2": 13.9, "asymmetry": 0.0, "Vzz_axis": "along c (towards a neighbouring K)", "isotope": "209Bi", "quadrupole_coupling_size_MHz": 142, "highest_NQR_line_MHz": 23.6}}}, "structure": {"cell": {"a": 6.18, "c": 11.144}, "sites": [["Rb", "2g", 0, 0, 0.3341], ["K", "1c", "1/3", "2/3", 0], ["K", "1d", "1/3", "2/3", 0.5], ["K", "2i", "2/3", "1/3", 0.1673], ["Bi", "1a", 0, 0, 0], ["Bi", "1f", "2/3", "1/3", 0.5]], "relaxed_in": "r²SCAN+rVV10", "starting_structure": "a calculated one from the Open Quantum Materials Database"}, "ground_state": {"method": "r²SCAN+rVV10", "program": "dft", "energy_above_hull_meV_per_atom": 22, "magnetic_order": "none"}, "notes_on_the_results": {"notes": ["By Löwdin's projections, Bi1's p orbital along the axis of Vzz holds 1.56 electrons, and the two across it 1.57 each on average; Bi2's p orbital along the axis of Vzz holds 1.55 electrons, and the two across it 1.59 each on average. These counts move charge from anions to cations, so they compare only between sites with like neighbours, and to about 0.03 electron. In our tests an imbalance of under 0.2 electron followed the gradient poorly.", "The remaining notes are on the crystal's structure and ground state.", "The crystal lies 22 meV per atom above another structure of this formula, one from the Materials Project in space group Fm-3m.", "Spin–orbit coupling takes the ground state's density of states at the Fermi level from 0.00 to 0.25 per eV per atom."]}, "run_times": {"this_property": ["r²SCAN+rVV10 single point with electric field gradients (8 atoms, 144 k-points, 800 eV cutoff): 72 s on 4 vCPUs (Intel Xeon).", "r²SCAN+rVV10 single point (8 atoms, 144 k-points): 36 s on 4 vCPUs (Intel Xeon).", "Together these used 7.2 vCPU-minutes."]}}